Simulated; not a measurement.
{"formula": "CoV2O6", "space_group": "C2/m", "property": "band gap", "method": {"name": "HSE06, without phonons or spin–orbit coupling", "program": "dft", "known_error": "In our tests on 44 magnetic insulators of 3d metals, HSE06 missed the measured gap, mostly an edge of absorption, by 0.7 eV on average, and was usually too wide."}, "notes": ["Whether the gap is direct is judged in the zone of the magnetic cell, which is twice as large as the crystal's primitive cell and folds its bands.", "Excitations within a partly filled d shell can absorb light far below this gap.", "The remaining notes are on the crystal's structure and ground state.", "A crystal with this formula and space group has been made, but this one began from another, predicted structure, and needn't have the same arrangement of atoms.", "r²SCAN+U can choose the wrong magnetic order, or give one to a crystal that really has none."], "caution": "The crystal's structure or ground state is in some doubt; see the notes after the results.", "values": {"band_gap_eV": 3.23, "gap_type": "indirect, but nearly direct", "least_direct_gap_eV": 3.25, "sizes_of_the_largest_moments_within_atomic_spheres_μB": {"Co": 2.59}}, "measured": ["Measured: ordered moment 4.77 μB (for Co, 4 K, neutron powder diffraction).", "Measured: ordered moment 4.77 μB (for Co, including a large orbital part, at 4 K, by neutron diffraction, on a powder)."], "structure": {"cell": {"a": 9.269, "b": 3.465, "c": 6.696, "beta": 110.89}, "sites": [["Co", "2a", 0, 0, 0], ["V", "4i", 0.1971, 0, 0.6606], ["O", "4i", 0.0406, 0, 0.7282], ["O", "4i", 0.3064, 0, 0.4341], ["O", "4i", 0.3499, 0, 0.888]], "relaxed_in": "r²SCAN+U (U = 2.3 eV on Co and 1 eV on V)", "starting_structure": "a calculated one from the Alexandria database"}, "ground_state": {"method": "r²SCAN+U", "program": "dft", "energy_above_hull_meV_per_atom": 0, "band_gap_eV": 2.38, "magnetic_order": "antiferromagnetic"}, "notes_on_the_results": {"notes": ["The remaining notes are on the crystal's structure and ground state.", "The crystal's relaxation moved far from the starting structure."]}, "run_times": {"this_property": ["HSE06 single point with band energies (18 atoms, 54 k-points, bands at 9 k-points, spin-polarised): 55 s on 16 vCPUs (AMD EPYC)."]}}